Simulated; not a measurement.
{"formula": "Ge11Si18As3", "space_group": "P1", "property": "pair of antisites", "of": {"defect": "As and Si on each other's sites", "charge": 0}, "method": {"name": "r²SCAN supercell, relaxed in a fixed cell", "program": "dft", "known_error": "It wasn't checked against measurement; in our tests larger cells changed it by up to 0.52 eV, and may change it by more where the two atoms aren't neighbours or leave their sites."}, "notes": ["Two nearby atoms of unlike elements, from among As, Ge and Si, were exchanged in a supercell of 64 atoms that repeats every 11.1 Å, and all atoms were relaxed in the fixed cell.", "An element's sites are numbered in the order in which the structure lists them."], "structure": {"cell": {"a": 6.782, "b": 10.354, "c": 10.507, "alpha": 99.62, "beta": 103.78, "gamma": 101.62}, "sites": [["Ge", "1a", 0, 0, 0], ["Ge", "1a", -0.0027, 0.2534, 0.749], ["Ge", "1a", -0.0005, 0.6239, 0.8757], ["Ge", "1a", 0.3708, 0.5566, 0.5585], ["Ge", "1a", 0.3818, 0.0739, 0.054], ["Ge", "1a", 0.3807, 0.3176, 0.8161], ["Ge", "1a", 0.5011, 0.7502, 0.7556], ["Ge", "1a", 0.8527, 0.0557, 0.5627], ["Ge", "1a", 0.8748, 0.1917, 0.9375], ["Ge", "1a", 0.8898, 0.9359, 0.1939], ["Ge", "1a", 0.9008, 0.3194, 0.308], ["Si", "1a", -0.0077, 0.8709, 0.6268], ["Si", "1a", -0.0013, 0.7425, 0.2554], ["Si", "1a", 0.0201, 0.3816, 0.1241], ["Si", "1a", 0.3626, 0.9316, 0.6905], ["Si", "1a", 0.3663, 0.8069, 0.321], ["Si", "1a", 0.3787, 0.6856, 0.9374], ["Si", "1a", 0.3894, 0.4486, 0.1783], ["Si", "1a", 0.4776, 0.9869, 0.5115], ["Si", "1a", 0.4998, 0.1243, 0.8683], ["Si", "1a", 0.4957, 0.3704, 0.6292], ["Si", "1a", 0.5018, 0.6239, 0.3748], ["Si", "1a", 0.5131, 0.5087, 0.0036], ["Si", "1a", 0.8671, 0.436, 0.6803], ["Si", "1a", 0.8731, 0.6863, 0.4384], ["Si", "1a", 0.8766, 0.8118, 0.8106], ["Si", "1a", 0.8821, 0.5627, 0.0646], ["Si", "1a", 0.9824, 0.1221, 0.3848], ["Si", "1a", 0.9942, 0.5018, 0.5018], ["As", "1a", 0.3499, 0.1709, 0.4544], ["As", "1a", 0.4969, 0.8759, 0.1325], ["As", "1a", 0.5182, 0.2666, 0.2459]], "relaxed_in": "r²SCAN", "starting_structure": "a calculated one from the Open Quantum Materials Database"}, "values": {"energy_to_exchange_two_nearby_atoms_eV": -0.17}, "ground_state": {"method": "r²SCAN", "program": "dft", "energy_above_hull_meV_per_atom": 87, "magnetic_order": "none"}, "notes_on_the_results": {"notes": ["The cheapest pair is As2–Si11 (3.94 Å), whose exchange takes −0.17 eV. Since that is below zero, the crystal is lower with some atoms exchanged than in this order.", "The mean distance to the atoms that were nearest to each site goes from 2.49 to 2.39 Å with Si on As2's site (2 Ge and 2 Si) and from 2.39 to 2.48 Å with As on Si11's site (1 Ge and 3 Si, which end at 2.43 to 2.61 Å).", "A learned potential (PET-OMat) gave DFT its first guesses, and found no other low minimum by pushing the atoms around this pair, leaving aside any in which it goes back. Also relaxed: As2–Ge7 (3.97 Å), 0.06 eV higher; As2–Ge6 (5.96 Å), 0.07 eV higher; As2–Si12 (3.85 Å), 0.07 eV higher; Ge5–Si11 (5.91 Å), 0.08 eV higher; Ge5–Si5 (4.26 Å), 0.08 eV higher; Ge5–Si11 (6.26 Å), 0.08 eV higher; Ge5–Si13 (6.81 Å), 0.09 eV higher; another Ge5–Si13 (6.81 Å), 0.09 eV higher; Ge5–Si13 (6.68 Å), 0.09 eV higher; another Ge5–Si13 (6.68 Å), 0.09 eV higher; As2–Ge6 (6.15 Å), 0.09 eV higher; Ge11–Si13 (3.97 Å), 0.09 eV higher; and 87 more. Further pairs were relaxed only with that potential, which can't rule out another Ge9–Si5 (6.70 Å), Ge8–Si1 (2.42 Å), Ge8–Si16 (6.73 Å) and 319 more."]}, "run_times": {"this_property": ["The learned potential PET-OMat, relaxations of a supercell with an antisite pair (64 atoms, 422 defect positions): 9.0 min on 16 vCPUs (AMD EPYC).", "r²SCAN relaxation in a fixed cell, 86 runs (64 atoms, 12 k-points): from 32 s to 2.3 min (both of those: 5 steps) on 16 vCPUs, summing to 1.7 h.", "r²SCAN single point, 87 runs: from 35 s (32 atoms, 24 k-points) to 13 min (64 atoms, 150 k-points) on 16 vCPUs, summing to 9.4 h.", "Together these used 180 vCPU-hours.", "Its runs, timed or not, include those on the perfect crystal."]}}